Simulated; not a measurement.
{"material": "amorphous B₃₉Al₃₅Si₂₆ oxide", "family": "silicate glasses and oxynitrides", "design": {"base": "Si", "second": "Al", "second_percent": 35, "third": "B", "third_percent": 39, "fourth": null, "fourth_percent": 0, "nitrogen": 0}, "nominal_atomic_percent": {"Al": 13.31, "B": 14.83, "O": 61.98, "Si": 9.89}, "method": "One cell of this glass, which learned potentials quenched from the melt and DFT then relaxed. One cell's values scatter about the glass's. Springs kept the hot anions from pairing. So fast a quench leaves more disorder than a real glass has, and the composition may really crystallise or unmix. VASP then calculated the cells in r²SCAN+rVV10 at one k-point, without spin. A cell counts as relaxed if no force is over 0.15 eV/Å. A learned potential proposes how the ions follow a strain or a field, and directions in which it slides are pinned. That can leave one cell's modulus a fifth too high. The moduli are Voigt's averages, an upper bound. Neighbours are counted within 1.32 times the cation's usual distance to its three nearest anions, and their means are over the cations. The mean bond length averages each kind of bond's median. The formation energy is from the elements' crystals and molecules, whose runs had their own cutoff and k-meshes, with no correction. The electrons' responses are plain r²SCAN's. The spectrum is of independent electrons on a finer mesh, with the empty bands raised by HSE06's shift. Tauc's line is fitted where α is 30,000 to 200,000 per cm, and no gap is given where it ends well below the cells' lowest transitions. The index is at 633 nm, from ε∞ in a finite field, with that spectrum's dispersion.", "check_against_measurements": {"summary": "Against measurements on dense films and bulk glasses of oxides and oxynitrides, this method's mean error, and its root-mean-square error in a change, were: density 1% low and 5% (45 cases); Young's modulus 18% low and 21% (29 cases); index 1% high and 3% (34 cases); dielectric constant κ 3% low and 37% (76 cases); Tauc gap 13% low and 23% (31 cases, and 1 with no value). Over amorphous materials of all sorts, they were 1% high and 2% for 50 bond lengths, and 1% high and 13% for 53 coordination numbers. No formation energy or thermal conductivity was compared.", "properties": {"density": {"bar": "met", "least_change_taken_as_resolved": "12%"}, "Young's modulus": {"bar": "missed, with an error in a change of 21% (23% among films), against a bar of 11% and 64% for predicting no change", "least_change_taken_as_resolved": "26%"}, "refractive index": {"bar": "missed, with an error in a change of 4.1% among films, against a bar of 3.5% and 19% for predicting no change", "least_change_taken_as_resolved": "7%"}, "dielectric constant κ": {"bar": "missed, with an error in a change of 37% (45% among films), against a bar of 15% and 90% for predicting no change", "least_change_taken_as_resolved": "57%"}, "Tauc gap": {"bar": "missed, with an error in a change of 23%, against a bar of 9% and 39% for predicting no change", "least_change_taken_as_resolved": "26%"}, "mean bond length": {"bar": "missed, with an error in a change of 2.7% among films, against a bar of 2% and 22% for predicting no change", "least_change_taken_as_resolved": "4%"}, "mean coordination number": {"bar": "missed, with an error in a change of 13% (15% among films), against a bar of 10% and 69% for predicting no change", "least_change_taken_as_resolved": "17%"}}}, "atoms_in_the_cell": {"Al": 13, "B": 15, "O": 62, "Si": 10}, "density_g_per_cm3": 2.19, "youngs_modulus_gpa": 47.542, "mean_coordination": 3.605, "mean_bond_length_angstrom": 1.597, "formation_energy_ev_per_atom": -2.811, "static_dielectric_constant": 4.211, "refractive_index": 1.496, "tauc_gap_ev": 6.718, "bulk_modulus_gpa": 31.8, "shear_modulus_gpa": 19.004, "electronic_dielectric_constant": 2.212, "hse06_gap_between_levels_at_gamma_ev": 5.725, "failures": [], "structure_from_the_learned_potential": {"cubic_cell_side_angstrom": 11.094, "positions_angstrom": {"Al": [[1.878, 5.088, 2.728], [7.894, 8.877, 4.688], [6.451, 0.144, 9.031], [9.064, 8.633, 0.708], [4.271, 8.622, 1.36], [7.14, 10.068, 2.336], [1.192, 3.225, 9.828], [2.303, 5.163, 8.43], [4.944, 0.733, 0.864], [5.805, 0.46, 4.096], [10.612, 4.813, 4.086], [10.676, 3.739, 7.169], [4.98, 1.412, 6.504]], "B": [[3.337, 10.603, 4.742], [7.94, 4.006, 7.244], [7.44, 2.592, 5.085], [1.145, 10.704, 3.528], [0.388, 9.423, 7.977], [10.016, 7.868, 9.25], [10.137, 9.552, 2.859], [10.216, 8.449, 6.007], [9.27, 5.733, 8.473], [0.725, 7.219, 4.539], [9.162, 5.922, 2.089], [4.067, 4.086, 6.476], [5.876, 8.481, 8.836], [8.148, 2.912, 2.707], [4.091, 5.407, 4.621]], "O": [[3.34, 1.526, 0.909], [2.541, 6.775, 9.026], [3.973, 8.355, 10.783], [6.0, 0.471, 2.336], [5.45, 0.289, 7.634], [9.137, 5.42, 3.344], [1.476, 0.1, 2.308], [0.732, 6.13, 3.681], [8.271, 2.459, 3.999], [7.188, 3.789, 8.347], [10.473, 8.974, 1.703], [3.201, 4.876, 3.762], [6.925, 4.37, 11.019], [0.707, 4.332, 8.433], [6.709, 10.104, 4.219], [8.059, 0.623, 8.601], [1.634, 1.733, 9.176], [4.824, 4.542, 5.406], [5.09, 7.497, 8.604], [8.757, 2.631, 10.123], [3.924, 9.386, 4.595], [6.891, 3.299, 2.312], [8.847, 5.274, 9.654], [9.241, 2.893, 1.892], [9.902, 6.889, 8.244], [10.971, 4.061, 5.542], [11.025, 10.135, 3.747], [1.21, 10.48, 8.205], [0.412, 3.946, 2.701], [8.338, 7.047, 1.735], [6.658, 9.401, 9.083], [3.142, 4.937, 6.985], [9.246, 7.828, 10.317], [5.814, 0.698, 10.529], [10.458, 0.581, 9.764], [9.904, 5.324, 1.114], [1.641, 10.798, 10.855], [4.249, 0.556, 4.992], [4.274, 6.769, 4.757], [3.286, 7.825, 2.538], [8.918, 8.805, 6.061], [7.738, 3.53, 6.011], [1.844, 7.909, 4.781], [3.846, 10.332, 1.356], [4.234, 2.849, 6.964], [7.896, 9.871, 0.821], [8.802, 9.546, 3.278], [6.364, 1.745, 5.221], [2.023, 10.85, 4.581], [10.596, 7.464, 5.081], [4.471, 5.852, 10.569], [2.754, 4.109, 9.921], [7.169, 7.399, 4.096], [5.998, 8.451, 2.0], [0.121, 9.02, 6.72], [0.211, 3.272, 0.134], [2.361, 5.23, 1.099], [6.095, 5.774, 2.108], [9.955, 2.317, 7.808], [10.948, 8.837, 9.087], [4.639, 3.846, 0.999], [9.095, 4.866, 7.347]], "Si": [[3.533, 4.711, 0.158], [10.502, 3.795, 1.381], [6.84, 7.132, 2.572], [0.963, 0.332, 9.511], [6.141, 4.341, 1.326], [7.907, 3.953, 9.841], [3.898, 7.146, 9.77], [2.479, 0.173, 1.052], [3.339, 7.927, 4.137], [9.304, 1.476, 9.046]]}}, "structure_relaxed_by_dft": {"cubic_cell_side_angstrom": 11.062, "positions_angstrom": {"Al": [[1.902, 5.095, 2.66], [7.886, 8.798, 4.696], [6.421, 0.177, 9.101], [8.988, 8.597, 0.694], [4.22, 8.61, 1.376], [7.103, 10.029, 2.368], [1.172, 3.252, 9.725], [2.28, 5.194, 8.335], [4.915, 0.772, 0.951], [5.784, 0.414, 4.167], [10.605, 4.805, 4.028], [10.64, 3.714, 7.084], [4.967, 1.393, 6.57]], "B": [[3.325, 10.544, 4.794], [7.936, 4.027, 7.183], [7.407, 2.555, 5.073], [1.136, 10.612, 3.559], [0.41, 9.387, 7.994], [9.975, 7.856, 9.231], [10.112, 9.442, 2.851], [10.205, 8.366, 6.045], [9.316, 5.713, 8.405], [0.764, 7.153, 4.58], [9.117, 5.906, 2.053], [4.093, 4.075, 6.45], [5.809, 8.55, 8.826], [8.114, 2.878, 2.658], [4.121, 5.35, 4.557]], "O": [[3.311, 1.565, 1.022], [2.48, 6.807, 8.946], [3.91, 8.343, 10.768], [5.959, 0.461, 2.409], [5.374, 0.27, 7.731], [9.119, 5.405, 3.309], [1.435, 0.075, 2.343], [0.77, 6.113, 3.658], [8.181, 2.401, 3.947], [7.185, 3.841, 8.297], [10.424, 8.883, 1.676], [3.229, 4.846, 3.684], [6.948, 4.476, 10.954], [0.699, 4.345, 8.326], [6.704, 10.038, 4.254], [8.015, 0.619, 8.589], [1.64, 1.754, 9.11], [4.842, 4.472, 5.345], [4.988, 7.615, 8.521], [8.682, 2.611, 10.116], [3.932, 9.337, 4.616], [6.875, 3.283, 2.222], [8.943, 5.213, 9.585], [9.237, 2.873, 1.88], [9.922, 6.89, 8.205], [10.941, 3.99, 5.454], [11.016, 9.972, 3.763], [1.244, 10.439, 8.212], [0.433, 3.969, 2.623], [8.271, 7.022, 1.708], [6.62, 9.407, 9.185], [3.162, 4.955, 6.914], [9.146, 7.808, 10.257], [5.791, 0.769, 10.585], [10.436, 0.596, 9.73], [9.848, 5.311, 1.066], [1.649, 10.827, 10.847], [4.231, 0.524, 5.076], [4.324, 6.714, 4.715], [3.235, 7.813, 2.555], [8.903, 8.721, 6.072], [7.739, 3.517, 5.962], [1.89, 7.82, 4.862], [3.822, 10.323, 1.382], [4.271, 2.865, 7.006], [7.86, 9.867, 0.851], [8.778, 9.454, 3.281], [6.355, 1.69, 5.286], [2.015, 10.783, 4.608], [10.604, 7.355, 5.145], [4.461, 5.87, 10.421], [2.722, 4.143, 9.821], [7.139, 7.339, 4.089], [5.945, 8.431, 2.011], [0.135, 8.976, 6.74], [0.197, 3.278, 0.065], [2.391, 5.282, 1.037], [6.033, 5.752, 2.092], [9.899, 2.345, 7.804], [10.912, 8.831, 9.111], [4.638, 3.847, 0.883], [9.099, 4.881, 7.26]], "Si": [[3.532, 4.733, 0.07], [10.468, 3.79, 1.326], [6.787, 7.101, 2.565], [0.977, 0.358, 9.488], [6.125, 4.347, 1.266], [7.91, 3.971, 9.791], [3.835, 7.185, 9.694], [2.451, 0.202, 1.104], [3.356, 7.877, 4.155], [9.26, 1.48, 9.032]]}}, "run_times": ["melt and quench on the learned potential PET-MAD-S 1.6 (with VASP's single points, to correct its pressure), 6 runs (97 to 100 atoms): 5,752 to 6,289 s each on 4 vCPUs (AMD EPYC).", "r²SCAN+rVV10 relaxation in VASP, 6 runs (97 to 100 atoms): 186 to 2,782 s each on 16 vCPUs (AMD EPYC, Intel Xeon).", "r²SCAN response to a field in VASP, 4 runs (100 atoms): 625 to 1,537 s each on 16 vCPUs (AMD EPYC, Intel Xeon).", "r²SCAN response to a field in VASP (again, by damped steps, as the Born charges had missed their sum rule) (100 atoms): 1,757 s on 16 vCPUs (AMD EPYC).", "r²SCAN+rVV10 force constants in VASP, 4 runs (100 atoms): 413 to 682 s each on 16 vCPUs (AMD EPYC).", "r²SCAN+rVV10 elastic constants in VASP, 6 runs (97 to 100 atoms): 541 to 1,344 s each on 16 vCPUs (AMD EPYC, Intel Xeon).", "HSE06 levels in VASP, 4 runs (100 atoms): 74 to 182 s each on 16 vCPUs (AMD EPYC, Intel Xeon).", "r²SCAN optical spectrum in VASP, 4 runs (100 atoms): 329 to 672 s each on 16 vCPUs (AMD EPYC, Intel Xeon)."]}